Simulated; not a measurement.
{"formula": "Rb3TlTe2", "space_group": "Ibam", "property": "band gap", "method": {"name": "HSE06, without phonons or spin–orbit coupling, but for the values that name the coupling", "program": "dft", "known_error": "In our tests on 150 semiconductors to which it gave 1 to 4 eV, HSE06 missed the measured gap by 0.3 eV on average, and was up to about 1 eV too narrow in ionic ones."}, "notes": ["HSE06's band edges were sought on its k-mesh, at points where the ground state's bands lie at or near their edges, and where its own levels pointed to a narrower gap. So a place that symmetry doesn't fix is usually taken from those bands, and is only rough.", "The change that spin–orbit coupling makes to the gap is from HSE06 made self-consistent with it.", "In our tests on 16 gaps under 4 eV, HSE06 with the coupling was 0.2 eV narrower than measured on average, and it can be 1 eV narrower in an ionic crystal.", "Coordinates of k are in the reciprocal axes of the conventional cell."], "structure": {"cell": {"a": 7.532, "b": 18.305, "c": 7.485}, "sites": [["Rb", "4a", 0, 0, 0.25], ["Rb", "8j", 0.24, 0.3224, 0], ["Tl", "4b", 0.5, 0, 0.25], ["Te", "8j", 0.2391, 0.6242, 0]], "relaxed_in": "r²SCAN+rVV10", "starting_structure": "a calculated one from the Alexandria database"}, "values": {"band_gap_eV": 1.65, "gap_type": "indirect, but nearly direct", "valence_top_at": "near k = (0.4, 1, 0)", "conduction_bottom_at": "near k = (0.2, 1, 0)", "least_direct_gap_eV": 1.68, "least_direct_gap_at": "near k = (0.28, 1, 0)", "band_gap_with_spin_orbit_eV": 1.55, "least_direct_gap_with_spin_orbit_eV": 1.56}, "ground_state": {"method": "r²SCAN+rVV10", "program": "dft", "energy_above_hull_meV_per_atom": 38, "band_gap_eV": 1.41, "band_gap_with_spin_orbit_eV": 1.31, "magnetic_order": "none"}, "notes_on_the_results": {"notes": ["At their nearest, the two edges' k-points lie 0.17 Å⁻¹ apart."]}, "run_times": {"this_property": ["HSE06 single point with band energies (12 atoms, 32 k-points, bands at 8 k-points): 28 s on 32 vCPUs (AMD EPYC).", "HSE06 single point with band energies (12 atoms, 9 k-points, bands at 3 k-points): 18 s on 16 vCPUs (Intel Xeon).", "HSE06+SOC single point with band energies (12 atoms, 9 k-points, bands at 3 k-points): 71 s on 32 vCPUs (Intel Xeon).", "Together these used 58 vCPU-minutes."]}}